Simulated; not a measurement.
{"formula": "In2S3", "space_group": "P6_1", "property": "Bader charges", "method": {"name": "r²SCAN+rVV10, with Bader's analysis of the density", "program": "our DFT code", "known_error": "In our tests on over 100 crystals, our DFT code's and VASP's mean charges of an element differed by 0.01 e in the median, and by about 0.3 e at most, in perchlorates, where our DFT code's match a calculation with all the electrons."}, "notes": ["Sites are numbered by element in the order of the structure's list, and are given only where an element's atoms differ by 0.05 e or more.", "A Bader charge is not an oxidation state: in a salt it's usually smaller, and in an alloy it also counts how the atoms share the space.", "Our own script averages the atoms' charges, and gives any maximum of the density on a bond between two like atoms of a non-metal or metalloid to those atoms.", "The remaining notes are on the crystal's structure and ground state.", "The gap in r²SCAN+rVV10 is typically 20 to 30% too narrow, by our tests."], "values": {"mean_charges_e": {"In": 1.36, "S": -0.91}, "charges_of_unlike_sites_e": {"In1": 1.39, "In2": 1.33}, "mean_basin_volumes_Å3": {"In": 18.1, "S": 30.7}}, "structure": {"cell": {"a": 6.93, "c": 18.528}, "sites": [["In", "6a", -0.0058, 0.2975, 0], ["In", "6a", 0.0231, 0.3545, 0.3597], ["S", "6a", 0.0305, 0.3504, 0.4952], ["S", "6a", 0.0408, 0.3607, 0.1455], ["S", "6a", 0.0716, 0.7306, 0.3558]], "relaxed_in": "r²SCAN+rVV10", "starting_structure": "a guess, made by putting other elements into another crystal's structure, and relaxing or resizing it with learned potentials"}, "ground_state": {"method": "r²SCAN+rVV10", "program": "our DFT code", "energy_above_hull_meV_per_atom": 42, "magnetic_order": "none"}, "notes_on_the_results": {"notes": ["The remaining notes are on the crystal's structure and ground state.", "The crystal lies 42 meV per atom above another structure of this formula, a measured one (COD 4000813) in space group I4_1/amd."]}, "run_times": {"this_property": ["Our DFT code, r²SCAN+rVV10 single point with Bader charges (30 atoms, 54 k-points): 29 s on 16 vCPUs (AMD EPYC)."]}}